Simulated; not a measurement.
{"formula": "C12H9MnO3S", "space_group": "P2_1/m", "property": "Bader charges", "method": {"name": "r²SCAN+rVV10, with Bader's analysis of the density", "program": "our DFT code", "known_error": "In our tests on over 100 crystals, our DFT code's and VASP's mean charges of an element differed by 0.01 e in the median, and by about 0.3 e at most, in perchlorates, where our DFT code's match a calculation with all the electrons."}, "notes": ["Sites are numbered by element in the order of the structure's list, and are given only where an element's atoms differ by 0.05 e or more.", "A Bader charge is not an oxidation state: in a salt it's usually smaller, and in an alloy it also counts how the atoms share the space.", "Our own script averages the atoms' charges, and gives any maximum of the density on a bond between two like atoms of a non-metal or metalloid to those atoms."], "caution": "The crystal's structure or ground state is in some doubt; see the notes after the results.", "structure": {"cell": {"a": 6.287, "b": 9.016, "c": 9.808, "beta": 96.66}, "sites": [["Mn", "2e", 0.0292, 0.25, 0.3818], ["H", "2e", 0.3655, 0.25, 0.5983], ["H", "4f", 0.1194, 0.6025, 0.1162], ["H", "4f", 0.2771, 0.5655, 0.982], ["H", "4f", 0.3232, 0.0075, 0.439], ["H", "4f", 0.4, 0.6114, 0.148], ["C", "2e", 0.3402, 0.25, 0.4875], ["C", "2e", 0.9187, 0.25, 0.5381], ["C", "4f", 0.138, 0.6004, 0.6828], ["C", "4f", 0.2675, 0.5507, 0.0914], ["C", "4f", 0.276, 0.1083, 0.1313], ["C", "4f", 0.2961, 0.1695, 0.2625], ["C", "4f", 0.3133, 0.1207, 0.4036], ["O", "2e", 0.8462, 0.25, 0.6414], ["O", "4f", 0.2392, 0.4995, 0.7241], ["S", "2e", 0.2618, 0.25, 0.0153]], "relaxed_in": "r²SCAN+rVV10", "starting_structure": "a measured one from the Crystallography Open Database"}, "values": {"mean_charges_e": {"Mn": 1.05, "H": 0.06, "C": 0.14, "O": -1.22, "S": 0.31}, "charges_of_unlike_sites_e": {"H1": 0.11, "H2": 0.05, "H3": 0.04, "H4": 0.1, "H5": 0.05, "C1": -0.12, "C2": 0.92, "C3": 0.91, "C4": 0.01, "C5": -0.2, "C6": -0.09, "C7": -0.16}, "mean_basin_volumes_Å3": {"Mn": 9.2, "H": 6.5, "C": 10.2, "O": 19.4, "S": 24.8}}, "ground_state": {"method": "r²SCAN+rVV10", "program": "our DFT code", "energy_above_hull_meV_per_atom": 289, "magnetic_order": "none"}, "notes_on_the_results": {"notes": ["The remaining notes are on the crystal's structure and ground state.", "In our tests on crystals of molecules, so narrow a gap in r²SCAN+rVV10 was typically 25 to 40% narrower than HSE06's."]}, "run_times": {"this_property": ["Our DFT code, r²SCAN+rVV10 single point with Bader charges (52 atoms, 72 k-points): 44 s on 16 vCPUs (Intel Xeon)."]}}